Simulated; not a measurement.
{"film": "amorphous InGaZnO₄ of low density (5.53 g/cm³)", "defect": "an oxygen vacancy", "method": "Plane-wave PAW DFT in VASP 6.6.1, with the potentials In_d, Ga_d_GW, Zn, O and H, at 450 eV, in a periodic amorphous cell of about 72 metal atoms, made self-consistent at the one k-point (¼, ¼, ¼). Each run begins with a rough one in PBEsol, which in a charged cell gives a BRMIX warning, as it starts from neutral atoms. Every run is a single point at a structure that r²SCAN relaxed in our DFT code, in a cell that a learned potential had quenched. A defect's structure is a minimum from a search about one site. It needn't be the lowest there, nor its charge the stable one. The cell has one defect for about 100 O, and a uniform background cancels any charge. Its O are matched to the perfect film's by the least movement, which also names any vacant site, and a distance from the defect is from the nearest of that site and its H. r²SCAN and LAK are meta-GGAs, and HSE06 is a screened hybrid. A shift is a core electron's binding energy, as XPS sees it, less its element's mean in the perfect cell. An initial-state shift has no hole, and is that of the depth of r²SCAN's 1s level, for the metals too. A shift with the hole comes from the cost in total energy of taking an electron from one atom's O 1s, In 3d, Ga 2p or Zn 2p shell and out of the cell, while the valence electrons relax, without spin, and the atoms and the other core electrons are held. That cost less the 1s level's depth is set against its mean over eight O, or two atoms of that metal, drawn at random from the perfect cell, and the difference is added to the initial-state shift. A defect's cell is aligned with the perfect one on the levels of the half of the atoms that lie furthest from the defect. The atoms described are any hydroxyl's O, the nearest metal to any H on metal and, where electrons are trapped, the nearby metal or pair of metals whose spheres gain most s electrons in r²SCAN. Beside an H, those must also match the metals that hold the electrons in our DFT code. If that leaves no O or no metal, the most changed one is added, which is that within 4 Å whose 1s level the defect moves most, up or down. In, Ga and Zn count as bonded to O within 2.65, 2.35 and 2.5 Å, and to H within 2.45, 2.2 and 2.25, and H to O within 1.3.", "film's_making": "The film is modelled by 8 cubic, periodic and stoichiometric cells of 168 atoms, with no surface and no hydrogen of their own. A learned potential cooled each from a melt, at 10 K/ps from 1,900 to 700 K, in a swollen box that it then released, which left it less dense, with wider voids. r²SCAN relaxed the cells to zero pressure, though a cube keeps a shear stress of about 1 GPa, and aged them: it put a vacancy (neutral, and +2) or a proton at each O, or a hydride beside each metal atom, relaxed, undid that and relaxed again, and kept any form that was over 0.04 eV lower with no O–O or metal–metal bond. A wider search can still find lower ones. A sputtered or ALD film isn't made so, and its structure may differ.", "known_errors": "An initial-state shift can have the wrong sign beside a defect: in our first 450 or so defects, r²SCAN's hole added 0.4 to 1.0 eV at a hydroxyl, and took 0.3 to 1.0 eV from a metal with trapped electrons, 0.2 ± 0.1 from a hydride's metal and 0.1 ± 0.2 from an O beside a vacancy. Beside a charged defect that was alone, with no free carriers, the shifts would be roughly 0.2 eV higher for each positive charge and lower for each negative one, which can be 100% of them, and that isn't added. The few drawn atoms leave the zero of the shifts with a hole unsure by about 0.04 eV, or 8% of a shift of 0.5 eV. In five defects' cells, a cutoff of 600 eV or four k-points moved r²SCAN's shifts by at most 0.01 eV, or 2% of their mean size. Between gases, such shifts were within about 5% of those of PySCF with all electrons, though each metal had only two or three gases. No larger cell was tried, and no second code has repeated a film.", "lab_check": "Against hydroxyls' measured O 1s shifts in eight crystalline hydroxides and oxyhydroxides, r²SCAN's were 14% (0.16 eV) off on average, mostly too small, which passes our bar of 25%. LAK's and HSE06's were 12% off. In amorphous InGaZnO₄, ZnGa₂O₄ and ZnAl₂O₄, seven separations of O 1s from a metal's line, less the same in that metal's own oxide, were 92% (0.23 eV) off in r²SCAN, which misses that bar, though the sources themselves scatter by 0.1 to 0.3 eV. The shifts of metal–metal bonds in GaSe and InSe had the right sign and were 33% too small, but are too few for a test. No shift at a vacancy or a hydride was checked.", "series": "XPS shifts: oxygen vacancies in amorphous InGaZnO₄ of low density (5.53 g/cm³)", "cell": {"name": "cell 4, site 86", "atoms_with_no_defect": "In24 Ga24 Zn24 O96", "side_Å": 13.16, "film's_density_g/cm³": 5.53}, "charge": "+2", "metals_about_the_vacant_site_in_the_perfect_film": "InGaZn", "atoms_within_4_Å_of_the_defect_or_described_below,_by_their_numbers_in_this_cell,_xyz_in_Å": "the vacant site: 0.00 0.00 0.00; O 89: -1.33 1.00 -0.52; Ga 47: -1.18 -0.59 -1.50; Zn 50: -1.35 0.92 1.37; O 106: 0.61 -1.15 -1.74; In 16: 1.17 -1.24 1.48; O 122: 2.37 0.02 0.35; O 153: 0.09 0.22 2.50; Ga 31: 2.14 -0.03 -1.50; O 108: -2.19 -1.93 -0.73; O 166: 1.01 -2.94 0.28; Ga 37: -1.54 2.04 -2.11; O 165: -2.93 -0.08 1.78; O 126: -1.70 0.38 -2.97; Ga 25: 1.12 -3.03 -1.55; O 149: -1.19 2.69 2.18; O 94: 0.02 2.91 -2.32; Ga 32: -3.32 -1.62 0.77; O 78: 2.64 1.42 -2.50", "about_this_form": ["The film doesn't go back once this defect is undone, so its changes include a lasting rearrangement."], "atoms": [{"line": "O 1s of atom 153", "is": "the most changed O within 4 Å", "neighbours_(and_how_many_O_each_metal_has)": "Zn at 1.96 Å (4 O), In at 2.08 Å (4 O), In at 2.13 Å (5 O), In at 2.46 Å (5 O)", "from_the_defect_Å": 2.51, "in_the_perfect_film": "In at 2.06 Å (5 O), In at 2.10 Å (5 O), In at 2.12 Å (5 O), Zn at 2.23 Å (5 O)", "moved_from_there_Å": 0.42, "initial-state_shift_in_r²SCAN_eV": 0.77, "of_which_the_change_from_the_perfect_film_eV": 0.72, "shift_with_the_hole_eV": {"r²SCAN": 0.56, "LAK": 0.57, "HSE06": 0.6}}, {"line": "In 3d of atom 16", "is": "the most changed metal within 4 Å", "neighbours": "O at 2.06, 2.08, 2.08 and 2.09 Å; nearest metal In at 3.16 Å", "from_the_defect_Å": 2.26, "in_the_perfect_film": "O at 2.09, 2.10, 2.12, 2.13 and 2.16 Å; nearest metal Ga at 3.16 Å", "moved_from_there_Å": 0.23, "initial-state_shift_in_r²SCAN_eV": 0.77, "of_which_the_change_from_the_perfect_film_eV": 0.53, "shift_with_the_hole_eV": {"r²SCAN": 0.76, "LAK": 0.74, "HSE06": 0.84}}], "other_atoms_within_4_Å": {"columns": "the atom (and its neighbours), its distance from the defect in Å, its initial-state shift in r²SCAN, and the change in that from the perfect film, in eV", "rows": ["O 89 (Ga2Zn, was GaZn3) 1.74 0.44 0.18", "Ga 47 (4 O) 2.00 0.57 0.25", "Zn 50 (4 O, was 5 O) 2.13 0.16 0.43", "O 106 (Ga3) 2.17 1.06 0.20", "O 122 (In2Ga) 2.39 0.58 0.08", "Ga 31 (4 O) 2.61 0.32 -0.15", "O 108 (InGa2) 3.01 1.04 0.18", "O 166 (In2Ga) 3.12 0.25 0.06", "Ga 37 (4 O) 3.32 0.06 0.08", "O 165 (InGaZn2, was In2GaZn) 3.43 0.28 0.00", "O 126 (Ga2Zn) 3.44 0.25 -0.13", "Ga 25 (4 O) 3.58 0.56 0.12", "O 149 (InZn3, was In2Zn3) 3.66 0.67 0.45", "O 94 (Ga2Zn) 3.72 -0.24 0.12", "Ga 32 (4 O) 3.77 0.35 0.00", "O 78 (GaZn3) 3.91 0.05 -0.03"]}, "initial-state_shifts_in_r²SCAN_of_the_cell's_95_O": {"mean_change_from_the_perfect_film_of_the_11_within_4_Å_eV": 0.17, "greatest_eV": {"here": 1.15, "at_the_same_sites_in_the_perfect_film": 0.95}, "number_over_+0.8_eV": {"here": 3, "at_the_same_sites_in_the_perfect_film": 4}}, "rough_addition_to_the_shifts_beside_the_defect_if_it_were_alone,_with_no_background_or_free_carriers,_as_a_point_charge_in_the_film's_calculated_static_permittivity_eV": 0.46, "mean_seconds_for_one_hole_on_16_vCPUs,_with_the_last_two_starting_from_r²SCAN's_orbitals": {"the start in PBEsol": 238, "r²SCAN": 380, "LAK": 479, "HSE06": 2654}, "run_times": ["r²SCAN ground state, with core levels and field gradients, in VASP, 2 runs (167 to 168 atoms): 507 to 605 s each on 16 vCPUs (AMD EPYC, Intel Xeon).", "single points with a core hole in r²SCAN, then LAK, then HSE06, in VASP, 2 runs (167 atoms): 2,852 to 4,653 s each on 16 vCPUs (AMD EPYC).", "LAK ground state, with core levels and field gradients, in VASP (167 atoms): 1,085 s on 16 vCPUs (AMD EPYC).", "HSE06 ground state, with core levels and field gradients, in VASP (167 atoms): 3,592 s on 16 vCPUs (AMD EPYC)."]}